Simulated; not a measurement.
{"formula": "RbPb2CeBr8", "space_group": "P2/m", "property": "relaxed structure and formation energy", "method": {"name": "r²SCAN+U (U = 1 eV on Ce)", "program": "dft", "known_error": "On oxides and halides of Ce and uranium in our tests, it missed measured formation enthalpies by 0.04 eV per atom on average."}, "notes": ["A learned potential took the relaxation's first steps, and DFT finished it. No distortion of lower symmetry was looked for, except any that an order of spins or orbitals brings, so the crystal may be unstable against one.", "The values with spin–orbit coupling rest on a further run, with no atom moved and the spins started along c. All the others leave it out. Without spin–orbit coupling, the formation energy of a compound of Pb or Bi is probably too low.", "The hull is built from a list of measured and predicted phases of these elements, in the same method. Most of those were relaxed by a learned potential and then loosely by DFT, which in a few left the potential's cell as it was.", "The energies of the metals with a U, and of O₂, F₂ and Cl₂, each have a shift that is fitted to measured formation enthalpies.", "A label such as Br1 counts that element's sites, in the structure's order.", "The formation energy is relative to bcc Rb, fcc Pb, Ce's fitted energy and solid Br₂.", "Our list of phases has no other structure of this formula, so none was compared.", "The electrons with a U may settle in several states, and this is the lowest that a search found in this cell. The moment on Ce is the spin alone, without the orbital moment, which opposes the spin and is usually larger.", "The formation energy isn't corrected for spin–orbit coupling.", "In our tests on UO₂, CeO₂ and CeF₃, the gap in r²SCAN+U was about 1 to 3 eV too narrow (against the measured gaps in Chen and Kaltsoyannis, J. Phys. Chem. C 126, 11426, 2022; Lukens et al., Chemical Science, 2023; and Itoh et al., Journal of Luminescence, 2009).", "With spin–orbit coupling a gap in r²SCAN+U is usually too narrow, so it needn't be nearer the real one than the gap without.", "r²SCAN+U can choose the wrong magnetic order, or give one to a crystal that really has none."], "caution": "Some of these results are doubtful; see the notes after them.", "structure": {"cell": {"a": 6.937, "b": 9.351, "c": 7.259, "beta": 90.74}, "sites": [["Rb", "1a", 0, 0, 0], ["Pb", "2l", 0.5, 0.2466, 0.5], ["Ce", "1b", 0, 0.5, 0], ["Br", "2m", 0.2648, 0, 0.6203], ["Br", "2n", 0.2433, 0.5, 0.6667], ["Br", "4o", 0.2527, 0.2802, 0.154]], "relaxed_in": "r²SCAN+U (U = 1 eV on Ce)", "before_relaxation": {"source": "a calculated one from the Alexandria database", "space_group": "P2/m", "cell": {"a": 7.004, "b": 9.433, "c": 7.343, "beta": 90.86}, "sites": [["Rb", "1a", 0, 0, 0], ["Pb", "2l", 0.5, 0.2475, 0.5], ["Ce", "1b", 0, 0.5, 0], ["Br", "2m", 0.2696, 0, 0.623], ["Br", "2n", 0.2474, 0.5, 0.6738], ["Br", "4o", 0.2467, 0.2818, 0.1582]]}}, "values": {"formation_energy_eV_per_atom": -1.584, "energy_above_hull_meV_per_atom": 50, "band_gap_eV": 2.08, "gap_is_direct": true, "least_direct_gap_eV": 2.08, "density_g_per_cm3": 4.51, "volume_Å3_per_atom": 39.24, "magnetic_order": "ferromagnetic", "kind_of_order_is_decided_in_this_method": false, "net_moment_μB_per_formula_unit": 1.0, "band_gap_with_spin_orbit_eV": 1.98, "dimensions_of_bonding": 3, "is_polar": false, "nearest_neighbours_Å": {"Ce–Br": 2.91, "Pb–Br": 2.96, "Rb–Br": 3.33}, "neighbours": {"Rb": "6 Br (2 at 3.33 and 4 at 3.34 Å) [RbBr₆ octahedron, angles 77 to 103°]", "Pb": "6 Br (2 at 2.96, 2 at 3.04 and 2 at 3.21 Å) [PbBr₆ octahedron, angles 78 to 99°]", "Ce": "6 Br (4 at 2.91 and 2 at 2.97 Å) [CeBr₆ octahedron]", "Br1": "2 Pb at 2.96 Å (102° apart) and 1 Rb at 3.33 Å", "Br2": "1 Ce at 2.97 Å and 2 Pb at 3.21 Å", "Br3": "1 Ce at 2.91 Å, 1 Pb at 3.04 Å and 1 Rb at 3.34 Å"}, "lowest_mixture_of_other_formulas": [{"formula": "RbPb2Br5", "space_group": "I4/mcm", "share_of_atoms": 0.667, "formation_energy_eV_per_atom": -1.328, "structure_is_from": "the Materials Project"}, {"formula": "CeBr3", "space_group": "P6_3/m", "share_of_atoms": 0.333, "formation_energy_eV_per_atom": -2.246, "structure_is_from": "the Materials Project"}], "energy_above_that_mixture_meV_per_atom": 50}, "notes_on_the_results": {"notes": ["The lowest orders that were compared lie within 1 meV per magnetic atom of each other, so in this method the crystal would order only below about 10 K, if at all, unless other pairs of spins couple more strongly.", "Through its 6 Br, Pb shares edges with 2 Pb, and corners with 4 Ce. Through its 6 Br, Ce shares corners with 8 Pb. That count leaves out Rb.", "The magnetic order is undecided, since the lowest states are too close to rank with confidence.", "Occupations of the f shells' natural orbitals, out of 1 for each spin, with U = 1 eV on Ce: Ce, majority 1.00, 0.04, 0.03 × 2, 0.01 × 3 and minority 0.02 × 3, 0.01 × 3, 0.00.", "The band gap is direct, at the zone-boundary point k = (0.5, 0.5, −0.5). Both edges of the gap belong to the majority spin. The valence bands are as high at the zone-boundary point k = (0, 0.5, 0), to within 0.01 eV. Here k is in the reciprocal axes of the conventional cell."]}, "run_times": {"relaxation_and_ground_state": ["The learned potential PET-MAD, first guess at the structure, which DFT may not use (12 atoms): 12 s on 4 vCPUs (AMD EPYC).", "r²SCAN+U single point, 14 runs: from 38 s (12 atoms, 12 k-points, spin-polarised, light settings) to 91 s (12 atoms, 24 k-points, spin-polarised) on 4 vCPUs (Intel Xeon), summing to 15 min.", "r²SCAN+U search for the lowest filling of the orbitals, 2 runs (12 atoms, 8 k-points, spin-polarised, light settings): 37 to 86 s each on 4 vCPUs (Intel Xeon).", "r²SCAN+U relaxation, 4 runs (spin-polarised): from 75 s (12 atoms, 96 k-points, 2 steps) to 3.1 min (24 atoms, 48 k-points, 2 steps) on 16 vCPUs (Intel Xeon), summing to 8.1 min.", "r²SCAN+U single point with band energies, 3 runs (12 atoms, spin-polarised): from 19 s (96 k-points, bands at 41 k-points) to 57 s (96 k-points, bands at 66 k-points) on 16 vCPUs, summing to 1.8 min.", "r²SCAN+U+SOC single point with band energies, 2 runs (12 atoms, 16 k-points): 5.6 min (bands at 18 k-points) and 16 min (with a search for the band edges over many further k-points) on 16 vCPUs (Intel Xeon).", "Together these used 9.4 vCPU-hours."]}}